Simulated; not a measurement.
{"formula": "Sr4AgAuN2", "space_group": "Amm2", "property": "electric field gradients and quadrupole couplings", "method": {"name": "r²SCAN", "program": "dft", "known_error": "These runs use's own PAW data, which differ from the ground state's."}, "notes": ["The gradients are for atoms at rest. Vzz is the tensor's principal value of largest size. A coupling is the size of eQVzz/h, for the isotope's tabulated quadrupole moment Q (Stone, IAEA, INDC(NDS)-0833, 2021). A site's number counts its element's sites in the structure's order.", "Spin–orbit coupling is left out, which can move the gradients at and beside Au. In our tests it moved some heavy elements' by next to nothing, and Bi's in Bi₂Se₃ by over half."], "caution": "Some of these results are doubtful; see the notes after them.", "structure": {"cell": {"a": 5.251, "b": 3.767, "c": 19.255}, "sites": [["Sr", "2a", 0, 0, 0], ["Sr", "2a", 0, 0, 0.1825], ["Sr", "2b", 0.5, 0, 0.3874], ["Sr", "2b", 0.5, 0, 0.5704], ["Ag", "2a", 0, 0, 0.8217], ["Au", "2b", 0.5, 0, 0.7485], ["N", "2a", 0, 0, 0.5926], ["N", "2b", 0.5, 0, 0.9776]], "relaxed_in": "r²SCAN", "starting_structure": "a calculated one from the Open Quantum Materials Database"}, "values": {"sites": {"Sr1": {"Vzz_1e21_V_per_m2": -10.1, "asymmetry": 0.34, "isotope": "87Sr", "quadrupole_coupling_size_MHz": 74.5, "highest_NQR_line_MHz": 12.3}, "Sr2": {"Vzz_1e21_V_per_m2": 10.3, "asymmetry": 0.39, "isotope": "87Sr", "quadrupole_coupling_size_MHz": 76.1, "highest_NQR_line_MHz": 12.5}, "Sr3": {"Vzz_1e21_V_per_m2": 9.74, "asymmetry": 0.34, "isotope": "87Sr", "quadrupole_coupling_size_MHz": 71.9, "highest_NQR_line_MHz": 11.9}, "Sr4": {"Vzz_1e21_V_per_m2": -10.3, "asymmetry": 0.35, "isotope": "87Sr", "quadrupole_coupling_size_MHz": 75.8, "highest_NQR_line_MHz": 12.5}, "Ag": {"Vzz_1e21_V_per_m2": 4.43, "asymmetry": 0.85}, "Au": {"Vzz_1e21_V_per_m2": -15.5, "asymmetry": 0.15, "Vzz_axis": "along a", "isotope": "197Au", "quadrupole_coupling_size_MHz": 205, "highest_NQR_line_MHz": 103}, "N1": {"Vzz_1e21_V_per_m2": -0.72, "asymmetry": 0.35, "isotope": "14N", "quadrupole_coupling_size_MHz": 0.357, "highest_NQR_line_MHz": 0.299}, "N2": {"Vzz_1e21_V_per_m2": -0.79, "asymmetry": 0.33, "isotope": "14N", "quadrupole_coupling_size_MHz": 0.391, "highest_NQR_line_MHz": 0.325}}}, "ground_state": {"method": "r²SCAN", "program": "dft", "energy_above_hull_meV_per_atom": 5, "magnetic_order": "none"}, "notes_on_the_results": {"notes": ["By Löwdin's projections in the DFT code, Au's d orbitals hold 9.78 electrons, and dxy + dx²−y² − (dxz + dyz)/2 − dz² is +0.01, with z along the axis of Vzz. These counts move charge from anions to cations, so they compare only between sites with like neighbours, and to about 0.03 electron. A positive imbalance makes Vzz more positive, but uneven p orbitals, which aren't counted, often outweigh it.", "The gradient at Au is less sure than the known error says. Those of linear gold(I) were 11 to 38% too small, and those of square-planar gold(III) up to 1.9 mm/s off, most of all where the measured one is near zero.", "At Sr1, Sr2, Sr3, Sr4, Ag, N1 and N2, a coarser mesh of k-points may change the gradient by up to a quarter, or by 0.04 × 10²¹ V/m² where it is small.", "Where the asymmetry is near 1, Vzz's sign and axis say little.", "The remaining notes are on the crystal's structure and ground state.", "The ground state's bands, in r²SCAN, touch or overlap only slightly, and that functional can close a real gap."]}, "run_times": {"this_property": ["r²SCAN single point with electric field gradients (8 atoms, 1,980 k-points): 93 s on 4 vCPUs (Intel Xeon).", "r²SCAN single point with electric field gradients on a coarser k-mesh as a check (8 atoms, 960 k-points): 2.7 min on 4 vCPUs (Intel Xeon).", "r²SCAN single point (8 atoms, 450 k-points): 43 s on 4 vCPUs (AMD EPYC).", "Together these used 20 vCPU-minutes."]}}